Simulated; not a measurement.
{"formula": "Ba2Sr", "space_group": "Cm", "property": "Bader charges", "method": {"name": "r²SCAN, with Bader's analysis of the density", "program": "our DFT code", "known_error": "In our tests on over 100 crystals, our DFT code's and VASP's mean charges of an element differed by 0.01 e in the median, and by about 0.3 e at most, in perchlorates, where our DFT code's match a calculation with all the electrons."}, "notes": ["Sites are numbered by element in the order of the structure's list, and are given only where an element's atoms differ by 0.05 e or more.", "A Bader charge is not an oxidation state: in a salt it's usually smaller, and in an alloy it also counts how the atoms share the space.", "Our own script averages the atoms' charges, and gives any maximum of the density on a bond between two like atoms of a non-metal or metalloid to those atoms.", "Electrons between the atoms, as in an electride, count as an atom's unless the density has a maximum there."], "caution": "The crystal's structure or ground state is in some doubt; see the notes after the results.", "structure": {"cell": {"a": 16.422, "b": 4.506, "c": 10.633, "beta": 104.52}, "sites": [["Ba", "2a", 0, 0, 0], ["Ba", "2a", 0.0535, 0, 0.6095], ["Ba", "2a", 0.3304, 0, 0.6669], ["Ba", "2a", 0.6662, 0, 0.3309], ["Sr", "2a", 0.3862, 0, 0.272], ["Sr", "2a", 0.7231, 0, 0.9486]], "relaxed_in": "r²SCAN", "starting_structure": "a calculated one from the Alexandria database"}, "values": {"mean_charges_e": {"Ba": 0.2, "Sr": -0.29}, "charges_of_unlike_sites_e": {"Ba1": 0.25, "Ba2": 0.34, "Ba3": 0.18, "Ba4": 0.04, "Sr1": -0.14, "Sr2": -0.45}, "mean_basin_volumes_Å3": {"Ba": 59.7, "Sr": 68.3}, "electrons_outside_the_atoms_per_formula_unit": 0.11}, "ground_state": {"method": "r²SCAN", "program": "our DFT code", "energy_above_hull_meV_per_atom": 0, "magnetic_order": "ferromagnetic", "kind_of_order_is_decided_in_this_method": false}, "notes_on_the_results": {"notes": ["The density has maxima away from the nuclei, whose 0.11 electrons per formula unit belong to no atom.", "The remaining notes are on the crystal's structure and ground state.", "DFT often gives a metal weak moments that the real one lacks, so this one's may not be real."]}, "run_times": {"this_property": ["Our DFT code, r²SCAN single point with Bader charges (6 atoms, 270 k-points, spin-polarised): 7.6 min on 16 vCPUs (Intel Xeon)."]}}